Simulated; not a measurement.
{"material": "amorphous Nb₀.₈Sr₀.₂O₁.₆N₀.₄ on GaN", "family": "amorphous insulators on GaN and silicon carbide", "design": {"channel": "GaN", "host": "Nb", "guest": "Sr", "share": 0.2, "nitrogen": 0.2}, "what": "one cell of amorphous Nb₀.₈Sr₀.₂O₁.₆N₀.₄", "formula": "Nb28Sr7N14O56", "method": "Quenched from the melt with the learned potential PET-MAD, which also gave the vibrations, and relaxed with its cell in r²SCAN (our DFT code). The gap with vibrations is from one snapshot, so its difference from the gap at rest is noisy. A gap is at Γ. It passes over one filled level for every 20 anions, and up to as many empty ones that are spread over fewer than ten atoms. The optical permittivity is from r²SCAN in VASP.", "check_against_measurements": {"summary": "Barriers for holes were compared with 18 photoemission values from three groups, mostly of simple oxides on GaN. A change of insulator within one group's values was 0.63 eV off, against 1.03 eV for predicting no change, but among the metal oxides alone it was hardly better than predicting no change. Barriers for electrons failed the same check (1.6 eV off, no better than no change), and oxynitrides, the interface's own dipole and the other properties are unchecked.", "properties": {"barrier for holes": {"bar": "missed, with an error in a change of 0.63 eV, where 0.5 was allowed and predicting no change gives 1.03", "least_change_taken_as_resolved": "0.65 eV"}}, "failed": {"barrier for electrons": "an error in a change of 1.63 eV, against a bar of 0.50 and 1.60 for predicting no change"}}, "known_limit": "Against 12 measured cases on GaN and SiC, ten of this method's conduction edges were within about 0.8 eV, as often high as low. MgO's was about 3 eV too low, and that of an oxide of Al and Ti 1.5 eV too high. So a change in the barrier for electrons between insulators was no better than predicting none.", "caveats": ["By our own rule, a cell is partly crystallised if its cations' strongest Bragg peak is over half a perfect crystal's. Glassy ones have 0.15 to 0.4 of it, and some lie between.", "The hybrid's gaps of these glasses can miss those of real films by about 2 eV either way. Silica's is 9.9 eV against a measured 8.9 (Afanas'ev and Stesmans, 2000), and MgO's barriers on GaN are 2.3 eV for holes and 0.1 for electrons, against a measured 1.2 and 2.8 (Supardan and colleagues, 2019)."], "quench_ps": 14.4, "partly_crystallised": false, "gap_ev": {"r2scan": 2.887, "hse06": 3.721, "dielectric_dependent_pbe0": 4.174, "dielectric_dependent_pbe0_with_vibrations": 4.101}, "cations": {"Nb": {"anions_around": 5.393, "median_bond_angstrom": 1.969}, "Sr": {"anions_around": 7.429, "median_bond_angstrom": 2.666}}, "largest_force_left_ev_angstrom": 0.036, "structure_from_learned_potential": {"lattice_angstrom": [[12.024, 0.0, 0.0], [0.0, 12.024, 0.0], [0.0, 0.0, 12.024]], "sites_fractional": [["O", 0.2298, 0.3975, 0.0527], ["Nb", 0.7017, 0.1158, 0.1697], ["Nb", 0.1672, 0.1023, 0.121], ["O", 0.3443, 0.1045, 0.4439], ["Nb", 0.6984, 0.3909, 0.7483], ["O", 0.3198, 0.1351, 0.8613], ["N", 0.7197, 0.6835, 0.8172], ["Nb", 0.2992, 0.2686, 0.9804], ["O", 0.041, 0.1449, 0.3752], ["O", 0.4763, 0.6609, 0.7853], ["Nb", 0.101, 0.4119, 0.1449], ["O", 0.0008, 0.823, 0.9139], ["O", 0.7499, 0.0014, 0.2445], ["Nb", 0.4626, 0.2047, 0.798], ["O", 0.0069, 0.0634, 0.8431], ["O", 0.5846, 0.2937, 0.7248], ["O", 0.0362, 0.9466, 0.6385], ["O", 0.2391, 0.8425, 0.2679], ["O", 0.6015, 0.4711, 0.8569], ["Nb", 0.2812, 0.9484, 0.3773], ["N", 0.5457, 0.0579, 0.1054], ["O", 0.0448, 0.7164, 0.3676], ["Nb", 0.685, 0.5264, 0.4944], ["O", 0.6917, 0.6031, 0.0419], ["O", 0.1528, 0.7538, 0.6186], ["N", 0.2813, 0.756, 0.9423], ["O", 0.1477, 0.1908, 0.9736], ["Sr", 0.9139, 0.2028, 0.9576], ["O", 0.6882, 0.8719, 0.0057], ["O", 0.8092, 0.7442, 0.1994], ["O", 0.831, 0.2126, 0.3779], ["Nb", 0.4058, 0.7912, 0.8573], ["Sr", 0.4957, 0.7451, 0.576], ["Sr", 0.4281, 0.4711, 0.7191], ["N", 0.7174, 0.1142, 0.5878], ["O", 0.8171, 0.2336, 0.1638], ["O", 0.0076, 0.1211, 0.1467], ["O", 0.1219, 0.2447, 0.762], ["Sr", 0.8035, 0.4481, 0.1299], ["O", 0.8272, 0.564, 0.4717], ["Nb", 0.3253, 0.1549, 0.5926], ["O", 0.048, 0.4328, 0.606], ["O", 0.0984, 0.7647, 0.1144], ["N", 0.2191, 0.0661, 0.6672], ["N", 0.34, 0.1707, 0.0919], ["O", 0.895, 0.9568, 0.4455], ["Nb", 0.9736, 0.9079, 0.7835], ["Nb", 0.8095, 0.2223, 0.5355], ["O", 0.2282, 0.4129, 0.3612], ["O", 0.1607, 0.9223, 0.811], ["Nb", 0.1398, 0.7066, 0.2576], ["Nb", 0.5953, 0.0127, 0.6209], ["N", 0.1512, 0.9568, 0.465], ["O", 0.9671, 0.3746, 0.2624], ["Nb", 0.6912, 0.751, 0.1109], ["Sr", 0.4094, 0.8339, 0.1314], ["O", 0.3379, 0.8681, 0.5046], ["Nb", 0.0826, 0.2883, 0.6159], ["O", 0.6154, 0.3837, 0.1701], ["O", 0.4576, 0.4802, 0.3124], ["Nb", 0.6073, 0.6223, 0.898], ["Sr", 0.7283, 0.8335, 0.3772], ["O", 0.3497, 0.843, 0.7181], ["N", 0.9598, 0.1808, 0.5803], ["O", 0.6036, 0.6364, 0.4344], ["Nb", 0.214, 0.8869, 0.6224], ["Nb", 0.1657, 0.0908, 0.818], ["O", 0.1074, 0.5581, 0.1957], ["N", 0.1921, 0.968, 0.0481], ["Nb", 0.7575, 0.7996, 0.7196], ["O", 0.9183, 0.7712, 0.7069], ["O", 0.1425, 0.2701, 0.2199], ["Nb", 0.147, 0.8339, 0.98], ["Nb", 0.3319, 0.5208, 0.3918], ["O", 0.513, 0.7199, 0.9845], ["Nb", 0.6021, 0.0037, 0.9718], ["Nb", 0.4273, 0.1171, 0.2232], ["Nb", 0.9508, 0.2218, 0.268], ["O", 0.5819, 0.1828, 0.2741], ["O", 0.5763, 0.9288, 0.4983], ["N", 0.4615, 0.0907, 0.6577], ["O", 0.632, 0.5176, 0.6442], ["Nb", 0.009, 0.0323, 0.4967], ["O", 0.2798, 0.6466, 0.3199], ["N", 0.3921, 0.2658, 0.303], ["Nb", 0.2444, 0.2372, 0.3541], ["N", 0.2029, 0.2563, 0.5139], ["N", 0.2469, 0.0887, 0.2653], ["O", 0.7409, 0.0887, 0.0159], ["O", 0.3689, 0.5498, 0.5371], ["Nb", 0.5482, 0.3476, 0.2956], ["O", 0.6151, 0.8938, 0.7268], ["O", 0.5848, 0.7802, 0.2132], ["O", 0.4647, 0.9212, 0.9298], ["O", 0.7983, 0.3409, 0.848], ["O", 0.6441, 0.3869, 0.4146], ["O", 0.7246, 0.7599, 0.5788], ["O", 0.824, 0.9435, 0.7846], ["Sr", 0.9939, 0.6345, 0.5601], ["O", 0.5777, 0.1134, 0.8579], ["O", 0.7811, 0.3625, 0.6078], ["O", 0.365, 0.2841, 0.6779], ["O", 0.4289, 0.9717, 0.2821], ["O", 0.9897, 0.3947, 0.0455], ["N", 0.4208, 0.3241, 0.8952]]}, "structure_after_r2scan": {"lattice_angstrom": [[11.76, 0.208, 0.194], [0.208, 11.88, 0.129], [0.194, 0.129, 12.018]], "sites_fractional": [["O", 0.2289, 0.4042, 0.062], ["Nb", 0.706, 0.1261, 0.1684], ["Nb", 0.1678, 0.1046, 0.1194], ["O", 0.3367, 0.0994, 0.4427], ["Nb", 0.6934, 0.3936, 0.7265], ["O", 0.3212, 0.1384, 0.8623], ["N", 0.7343, 0.6563, 0.8133], ["Nb", 0.2958, 0.2754, 0.9786], ["O", 0.0526, 0.1469, 0.3769], ["O", 0.4843, 0.6557, 0.7963], ["Nb", 0.1012, 0.4257, 0.1619], ["O", 0.9993, 0.8222, 0.9283], ["O", 0.7582, 0.0069, 0.2397], ["Nb", 0.4624, 0.2014, 0.7928], ["O", 0.0007, 0.0614, 0.8529], ["O", 0.5773, 0.2969, 0.71], ["O", 0.0336, 0.946, 0.6451], ["O", 0.2623, 0.8181, 0.286], ["O", 0.6018, 0.4577, 0.8509], ["Nb", 0.3, 0.9355, 0.3868], ["N", 0.5525, 0.0626, 0.1034], ["O", 0.0008, 0.7558, 0.3569], ["Nb", 0.6904, 0.5268, 0.4754], ["O", 0.6971, 0.5869, 0.0423], ["O", 0.1597, 0.7469, 0.6267], ["N", 0.294, 0.7628, 0.9519], ["O", 0.1404, 0.2055, 0.9768], ["Sr", 0.9167, 0.2308, 0.9522], ["O", 0.7081, 0.8736, 0.0049], ["O", 0.8139, 0.7059, 0.1893], ["O", 0.8296, 0.2003, 0.3754], ["Nb", 0.4222, 0.7963, 0.8621], ["Sr", 0.5175, 0.7433, 0.5853], ["Sr", 0.4184, 0.4701, 0.7237], ["N", 0.7212, 0.1123, 0.5974], ["O", 0.8177, 0.2473, 0.164], ["O", 0.0043, 0.1109, 0.1495], ["O", 0.1111, 0.244, 0.7739], ["Sr", 0.8, 0.4762, 0.1885], ["O", 0.8345, 0.5594, 0.4371], ["Nb", 0.3227, 0.1517, 0.5937], ["O", 0.036, 0.4362, 0.6124], ["O", 0.113, 0.7981, 0.129], ["N", 0.2178, 0.0652, 0.6769], ["N", 0.3407, 0.1742, 0.0893], ["O", 0.899, 0.966, 0.4513], ["Nb", 0.9705, 0.9045, 0.7944], ["Nb", 0.8109, 0.2179, 0.5313], ["O", 0.1904, 0.4017, 0.3377], ["O", 0.157, 0.9099, 0.8081], ["Nb", 0.1227, 0.7236, 0.2731], ["Nb", 0.6061, 0.0048, 0.6289], ["N", 0.1601, 0.9497, 0.4699], ["O", 0.967, 0.3744, 0.2778], ["Nb", 0.6964, 0.7418, 0.101], ["Sr", 0.4166, 0.8347, 0.1318], ["O", 0.3532, 0.8591, 0.5137], ["Nb", 0.0796, 0.2907, 0.625], ["O", 0.577, 0.3986, 0.1438], ["O", 0.4187, 0.4968, 0.3071], ["Nb", 0.6165, 0.605, 0.9013], ["Sr", 0.757, 0.8249, 0.3692], ["O", 0.3569, 0.8434, 0.7253], ["N", 0.9629, 0.1845, 0.5826], ["O", 0.6113, 0.6498, 0.4269], ["Nb", 0.2163, 0.8811, 0.6331], ["Nb", 0.1621, 0.0863, 0.8346], ["O", 0.1049, 0.5791, 0.2053], ["N", 0.1912, 0.9932, 0.0045], ["Nb", 0.7696, 0.7823, 0.7218], ["O", 0.9352, 0.7631, 0.7225], ["O", 0.132, 0.2591, 0.2081], ["Nb", 0.152, 0.8425, 0.9798], ["Nb", 0.2888, 0.5034, 0.4024], ["O", 0.5337, 0.7212, 0.9879], ["Nb", 0.6202, 0.0093, 0.9704], ["Nb", 0.4283, 0.1204, 0.2201], ["Nb", 0.9542, 0.2197, 0.2661], ["O", 0.5791, 0.1978, 0.265], ["O", 0.5984, 0.9254, 0.5038], ["N", 0.466, 0.0887, 0.6515], ["O", 0.6257, 0.5268, 0.6281], ["Nb", 0.0154, 0.0319, 0.5045], ["O", 0.2013, 0.6362, 0.3975], ["N", 0.3765, 0.2686, 0.2975], ["Nb", 0.2272, 0.2276, 0.3533], ["N", 0.2008, 0.2619, 0.514], ["N", 0.2491, 0.076, 0.2573], ["O", 0.7499, 0.1022, 0.0113], ["O", 0.3401, 0.4942, 0.5408], ["Nb", 0.5236, 0.3659, 0.2764], ["O", 0.6166, 0.8668, 0.7248], ["O", 0.594, 0.779, 0.2089], ["O", 0.4804, 0.9241, 0.9331], ["O", 0.8109, 0.3355, 0.8022], ["O", 0.6438, 0.4153, 0.3669], ["O", 0.7632, 0.7438, 0.5769], ["O", 0.8146, 0.9338, 0.7866], ["Sr", 0.993, 0.6412, 0.5503], ["O", 0.5872, 0.104, 0.8412], ["O", 0.7629, 0.3675, 0.5714], ["O", 0.3557, 0.2808, 0.6791], ["O", 0.4379, 0.9711, 0.2839], ["O", 0.9872, 0.4199, 0.0672], ["N", 0.4211, 0.3253, 0.8902]]}, "run_times": ["r²SCAN and HSE06 on the channel's crystal in our DFT code (4 atoms): 11 s on 16 vCPUs (Intel Xeon).", "melt, quench and vibrations of the glass with PET-MAD, 6 runs (105 atoms): 2,121 to 2,283 s each on 4 vCPUs (AMD EPYC).", "r²SCAN relaxation of the glass in our DFT code, 6 runs (105 atoms): 254 to 890 s each on 16 vCPUs (AMD EPYC).", "levels of the glass in our DFT code, once with HSE06 and twice with dielectric-dependent PBE0, 6 runs (105 atoms): 265 to 1,353 s each on 16 vCPUs (AMD EPYC, Intel Xeon).", "melt and quench of the insulator on the channel with PET-MAD, 10 runs (281 atoms): 829 to 3,522 s each on 16 vCPUs (AMD EPYC, Intel Xeon).", "r²SCAN relaxation of the stack in our DFT code, 10 runs (371 atoms): 486 to 1,485 s each on 16 vCPUs (AMD EPYC, Intel Xeon)."]}